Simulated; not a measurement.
{"formula": "LaRhTe", "space_group": "F-43m", "property": "orbital make-up of the electronic states", "method": {"name": "r²SCAN+rVV10, with Löwdin's projections of the states", "program": "our DFT code", "known_error": "In our tests on 61 crystals, our DFT code and VASP agreed within 0.05 eV on a centre and 1 point on a share nine times in ten, but another choice of orbitals often changes a share by 10 to 60% of itself, and typically moves a centre by 0.1 eV, or by 0.3 for an early metal's d and 0.7 for a metal's p."}, "notes": ["Our DFT code projects the states on free atoms' orbitals, made orthogonal by Löwdin's method, and our own script averages over energy, so counts and shares are approximate.", "A shell's centre is the mean energy of the middle 80% of its filled states, over all its element's atoms, and its marks are the means around their 10% and 90% points. Its count includes its share of the bonds, so a formally empty shell has one too.", "Energies are from the valence-band top, and states are counted down to −12 eV, or −17 for La 5d, Te 5s and Te 5p. A shell may have gaps between its marks, so its centre is a mean and needn't be a level. Weight in a distant band can pull a mark far out, and the centre too.", "The shares of the highest filled and the lowest empty state are means over any states that are degenerate with them. Those within 0.3 eV can differ, since a flatter band nearby can outweigh that state.", "The rest of the states lies in shells that aren't named, such as most elements' outer s, or in no orbital, as between the atoms. Most metals' empty p shells aren't projected on, so their neighbours' counts and shares take in part of that weight.", "The d shell of La is wide enough to take in part of the neighbours' states, so its weight in the filled states can be too high.", "The f shell of La is empty in the free atom, so its count is mixed in from other states, and its weight in the filled states depends much on the projection.", "r²SCAN puts the empty f levels of La too low, so their share of the lowest empty states can be too high.", "These states are calculated without spin–orbit coupling, which would split Te 5p.", "The remaining notes are on the crystal's structure and ground state.", "Without spin–orbit coupling, a narrow gap in r²SCAN+rVV10 of a compound of Sb, Te, Hg or Tl can be too wide as well as too narrow."], "caution": "The crystal's structure or ground state is in some doubt; see the notes after the results.", "structure": {"cell": {"a": 6.71}, "sites": [["La", "4a", 0, 0, 0], ["Rh", "4c", 0.25, 0.25, 0.25], ["Te", "4b", 0.5, 0.5, 0.5]], "relaxed_in": "r²SCAN+rVV10", "starting_structure": "a calculated one from the Alexandria database"}, "values": {"filled_shells": {"La 5d": {"electrons_per_atom": 2.3, "centre_eV": -2.42, "lower_mark_eV": null, "upper_mark_eV": -0.5}, "La 4f": {"electrons_per_atom": 0.2, "centre_eV": -2.01, "lower_mark_eV": -4.1, "upper_mark_eV": -0.7}, "Rh 4d": {"electrons_per_atom": 8.5, "centre_eV": -1.78, "lower_mark_eV": -3.8, "upper_mark_eV": -0.7}, "Te 5s": {"electrons_per_atom": 1.6, "centre_eV": -11.74, "lower_mark_eV": -12.3, "upper_mark_eV": -10.0}, "Te 5p": {"electrons_per_atom": 4.3, "centre_eV": -3.67, "lower_mark_eV": -4.7, "upper_mark_eV": -0.8}}, "shares_within_0.3_eV_of_the_valence_band_top_percent": {"La 5d": 40, "Rh 4d": 34, "Te 5p": 18, "La 4f": 3, "the rest": 4}, "shares_within_0.3_eV_of_the_conduction_band_bottom_percent": {"La 5d": 40, "Rh 4d": 32, "Te 5p": 12, "La 4f": 6, "Te 5s": 1, "the rest": 9}, "shares_of_the_highest_filled_state_percent": {"La 5d": 46, "Rh 4d": 25, "Te 5p": 21, "La 4f": 5, "the rest": 3}, "shares_of_the_lowest_empty_state_percent": {"La 5d": 38, "Rh 4d": 30, "Te 5p": 10, "La 4f": 7, "Te 5s": 3, "the rest": 12}}, "ground_state": {"method": "r²SCAN+rVV10", "program": "our DFT code", "energy_above_hull_meV_per_atom": 40, "magnetic_order": "none"}, "notes_on_the_results": {"notes": ["Part of La 5d lies far down, among the s bands, which pull its lower mark down to −7.1 eV, so that isn't given as a value.", "The remaining notes are on the crystal's structure and ground state.", "Another structure of this formula, one from Alexandria in space group P-6m2, lies 18 meV per atom below the crystal."]}, "run_times": {"this_property": ["Our DFT code, r²SCAN+rVV10 single point with density of states (3 atoms, 8×8×8 k-mesh, 14×14×14 k-mesh for the density of states): 15 s on 4 vCPUs (AMD EPYC)."]}}